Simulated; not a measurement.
{"formula": "ZnSnSb2", "space_group": "P-4m2", "property": "Mössbauer parameters", "of": {"nucleus": "119Sn"}, "method": {"name": "r²SCAN+rVV10", "program": "dft", "known_error": "In our tests its isomer shifts missed 27 measured ones by 0.12 mm/s on average, and its splittings were typically a quarter off, and too large for tin(II)."}, "notes": ["The parameters are for atoms at rest. Velocities are for the γ ray of 23.87 keV. The splitting has the sign of eQVzz, for the excited level's tabulated quadrupole moment Q of −132 mb (Stone, IAEA, INDC(NDS)-0833, 2021).", "The isomer shift is against CaSnO₃ or SnO₂, from the density at the nucleus by a straight line that is fitted to the measured shifts of 27 sites. How well it ranks similar crystals hasn't been tested.", "Spin–orbit coupling is left out, which can move the gradients at and beside Sn and Sb. In our tests it moved some heavy elements' by next to nothing, and Bi's in Bi₂Se₃ by over half."], "caution": "The crystal's structure or ground state is in some doubt; see the notes after the results.", "values": {"sites": {"Sn": {"isomer_shift_mm_per_s": 1.98, "quadrupole_splitting_mm_per_s": 0.1, "Vzz_1e21_V_per_m2": -1.22, "asymmetry": 0, "Vzz_axis": "along c"}}}, "structure": {"cell": {"a": 4.46, "c": 6.243}, "sites": [["Zn", "1a", 0, 0, 0], ["Sn", "1c", 0.5, 0.5, 0.5], ["Sb", "2g", 0, 0.5, 0.2222]], "relaxed_in": "r²SCAN+rVV10", "starting_structure": "a calculated one from the Materials Project"}, "ground_state": {"method": "r²SCAN+rVV10", "program": "dft", "energy_above_hull_meV_per_atom": 0, "magnetic_order": "none"}, "notes_on_the_results": {"notes": ["By Löwdin's projections, Sn's valence shell holds 1.40 s and 2.42 p electrons, of which the p orbital along the axis of Vzz holds 0.81 electrons, and the two across it 0.81 each on average. These counts move charge from anions to cations, so they compare only between sites with like neighbours, and to about 0.03 electron. In our tests an imbalance of under 0.2 electron followed the gradient poorly. In a few test crystals an s electron was worth about +3.6 mm/s of shift, and a p electron −0.4.", "The remaining notes are on the crystal's structure and ground state.", "The ground state's bands, in r²SCAN+rVV10, touch or overlap only slightly, and that functional can close a real gap."]}, "run_times": {"this_property": ["r²SCAN+rVV10 single point with electric field gradients, 2 runs (4 atoms): 12 s (3,042 k-points) and 24 s (8,100 k-points) on 16 vCPUs (AMD EPYC).", "r²SCAN+rVV10 single point (4 atoms, 1,694 k-points): 31 s on 4 vCPUs (AMD EPYC).", "Together these used 12 vCPU-minutes."]}}